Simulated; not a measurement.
{"formula": "RuP4", "space_group": "C2/c", "property": "band gap", "method": {"name": "HSE06, without phonons or spin–orbit coupling, but for the values that name the coupling", "program": "dft", "known_error": "In our tests on 13 compounds of Ru, Rh or Os without moments, to which it gave under 2.3 eV, HSE06's gap was always wider than the measured one, by 0.35 eV on average."}, "notes": ["HSE06's band edges were sought on its k-mesh, at points where the ground state's bands lie at or near their edges, and where its own levels pointed to a narrower gap. So a place that symmetry doesn't fix is usually taken from those bands, and is only rough.", "Coordinates of k are in the reciprocal axes of the conventional cell."], "caution": "The crystal's structure or ground state is in some doubt; see the notes after the results.", "structure": {"cell": {"a": 5.175, "b": 10.785, "c": 11.419, "beta": 89.77}, "sites": [["Ru", "4c", 0.25, 0.25, 0], ["Ru", "4e", 0, 0.0726, 0.25], ["P", "8f", 0.044, 0.0892, 0.454], ["P", "8f", 0.066, 0.401, 0.4743], ["P", "8f", 0.1948, 0.422, 0.2851], ["P", "8f", 0.1967, 0.2652, 0.7894]], "relaxed_in": "r²SCAN", "starting_structure": "a calculated one from the Open Quantum Materials Database"}, "values": {"band_gap_eV": 1.46, "gap_type": "indirect", "valence_top_at": "near k = (0.4, 0, −0.33)", "conduction_bottom_at": "Γ", "least_direct_gap_eV": 1.7, "least_direct_gap_at": "near k = (0.36, 0, −0.22)", "band_gap_with_spin_orbit_eV": 1.45}, "measured": ["Measured on RuP4 (r, CdP4 type, P21/c): band gap 0.38 eV (powder, 300 to 500 K, thermal gap, twice the resistivity activation energy, resistivity vs temperature)."], "ground_state": {"method": "r²SCAN", "program": "dft", "energy_above_hull_meV_per_atom": 21, "band_gap_eV": 0.98, "magnetic_order": "none"}, "notes_on_the_results": {"notes": ["The gap with spin–orbit coupling is HSE06's, less the 0.01 eV that the coupling takes from the gap in r²SCAN on this structure.", "The remaining notes are on the crystal's structure and ground state.", "The crystal lies 21 meV per atom above another structure of this formula, a measured one (COD 1534314) in space group P-1."]}, "run_times": {"this_property": ["HSE06 single point with band energies (20 atoms, 75 k-points, bands at 8 k-points): 39 s on 16 vCPUs (AMD EPYC).", "r²SCAN+SOC single point with band energies (20 atoms, 30 k-points, with a search for the band edges over many further k-points): 15 s on 16 vCPUs (AMD EPYC).", "Together these used 14 vCPU-minutes.", "Of these, the runs added for a study of the band edges with spin–orbit coupling (methods run: r²SCAN+SOC) used 4.0 vCPU-minutes.", "A calculation may also rest on runs that weren't added for it."]}}